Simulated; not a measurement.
{"formula": "Ca2GeSiN4", "space_group": "I-4", "property": "point defect", "of": {"defect": "V on Ge's site"}, "method": {"name": "HSE06 supercell at one k-point, with the atoms held where r²SCAN left them after a search in PBEsol, and corrected for its size", "program": "VASP 6.6.1, with our DFT code for the band gap and the permittivities, and pydefect 0.10.1 for the correction", "known_error": "Twelve levels of V to Ni in five semiconductors, none an oxide or halide, lay 0.2 eV too near the valence band on average and up to 0.75."}, "notes": ["Charges from +1 to −3 were calculated, in a supercell of 64 atoms whose images lie 10.3 Å apart. There, at one mean-value k-point, away from Γ, VASP relaxed 22 defect structures with PBEsol, and then, with r²SCAN, the best at each charge that the defect held. A relaxation stops, often at its first step in the second functional, once it is predicted to gain under 4 meV more in the first or 8 meV in the second, and that gain is counted. One that runs out of steps may have up to 50 meV left. The size correction (after Kumagai and Oba) uses a static permittivity of 11 to 21 by axis.", "VASP then ran HSE06 on five of the defect's structures and on the perfect cell, with the atoms held. Those are the states that were stable in r²SCAN or might become so, with any other spin that lay lowest in PBEsol but that neither of the two could hold, and the hybrid hasn't tested any other charge. The valence-band top is the perfect cell's highest level, moved by r²SCAN's step from its k-point to the true top, and the gap of 5.0 eV is HSE06's by our DFT code.", "Where V has a partly filled d or f shell, its levels are less sure, since its structures and spins come from semilocal functionals, and a hybrid too can misplace such a shell.", "Only the nearest neighbours are listed, so longer bonds may be left out.", "The remaining notes are on the crystal's structure and ground state.", "The gap in r²SCAN is typically 20 to 30% too narrow, by our tests."], "caution": "Some of these results are doubtful; see the notes after them.", "values": {"host_band_gap_eV": 5.01, "stable_charges": [1, 0, -1, -2], "transition_levels": [{"charges": "+1/0", "above_valence_band_eV": 2.5, "below_conduction_band_eV": 2.51}, {"charges": "0/-1", "above_valence_band_eV": 3.15, "below_conduction_band_eV": 1.85}, {"charges": "-1/-2", "above_valence_band_eV": 4.53, "below_conduction_band_eV": 0.48}]}, "structure": {"cell": {"a": 5.327, "c": 7.068}, "sites": [["Ca", "2a", 0, 0, 0], ["Ca", "2c", 0, 0.5, 0.25], ["Ge", "2b", 0, 0, 0.5], ["Si", "2d", 0, 0.5, 0.75], ["N", "8g", 0.1591, 0.2599, 0.6295]], "relaxed_in": "r²SCAN", "starting_structure": "a calculated one from the Open Quantum Materials Database"}, "ground_state": {"method": "r²SCAN", "program": "our DFT code", "energy_above_hull_meV_per_atom": 16, "magnetic_order": "none"}, "notes_on_the_results": {"notes": ["As the Fermi level rises through the gap, the defect's charge goes from +1 to 0, then −1, then −2. (+1/0) lies 2.50 eV above the valence-band top and 2.51 eV below the conduction-band bottom. (0/−1) lies 3.15 eV above the valence-band top and 1.85 eV below the conduction-band bottom. (−1/−2) lies 4.53 eV above the valence-band top and 0.48 eV below the conduction-band bottom.", "Counting from the valence-band top, the study from r²SCAN's energies, in the same gap, has (+1/0) at 2.84 eV; (0/−1) at 3.40 eV; (−1/−2) at 4.52 eV; (−2/−3) at 4.98 eV.", "At a charge of +1, it has 4 N at 1.81 Å, where Ge had 4 N at 1.86 Å. At a charge of 0, with one unpaired electron and 93% of the atoms' spin on one V, it has 4 N at 1.88 Å, where Ge had 4 N at 1.86 Å. At a charge of −1, with two unpaired electrons and 94% of the atoms' spin on one V, it has 4 N at 1.96 Å, where Ge had 4 N at 1.86 Å. At a charge of −2, with three unpaired electrons and 90% of the atoms' spin on one V, it has 4 N at 1.99 to 2.09 Å, where Ge had 4 N at 1.86 Å.", "In the study in r²SCAN, the last electron at a charge of −2 is bound hardly more deeply, if at all, than one that traps itself in the perfect crystal, which gains 0.82 eV with its self-interaction avoided. So it may belong or pass to the host, and that charge may not be stable. HSE06 often makes so wide a gap too narrow, by a few tenths of an eV or, in the widest, by over 2 eV, so levels may lie further from one edge or both than is given, and one just inside the true gap may be missed.", "The remaining notes are on the crystal's structure and ground state.", "The crystal lies 16 meV per atom above another structure of this formula, one from our own calculations in space group Pc."]}, "run_times": {"this_property": ["Our DFT code, r²SCAN single point (8 atoms, 108 k-points): 5 s on 4 vCPUs (AMD EPYC).", "Our DFT code, HSE06 single point with band energies (8 atoms, 4×4×4 k-mesh, bands at 2 k-points): 15 s on 16 vCPUs (AMD EPYC).", "Our DFT code, r²SCAN single point with band energies (8 atoms, 6×6×6 k-mesh, bands at 4 k-points): 7 s on 4 vCPUs (AMD EPYC).", "Our DFT code, r²SCAN DFPT Γ-point phonons, permittivity and Born charges with their ground state (8 atoms, 108 k-points, further k-points of its own for the field's response): 13 s on 16 vCPUs (AMD EPYC).", "pydefect, finite-size charge corrections, 26 runs: 2 to 3 s each on 4 vCPUs, summing to 54 s.", "Its runs, timed or not, include those on the perfect crystal, and the semilocal search for the defect's structures."]}}